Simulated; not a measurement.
{"material": "amorphous Ga₅₂Ge₂₈Si₂₀ oxide", "nominal_atomic_percent": {"Ga": 18.98, "Ge": 10.22, "O": 63.5, "Si": 7.3}, "how_its_cells_were_made": "The learned potential PET-MAD-S 1.6 cooled 6 melts of about 100 atoms (starting temperature 3700 to 4300 K) at 81 to 94 K/ps, with its pressure corrected to DFT's, to 45% of their starting temperature, and then to 300 K in a few ps. VASP, in r²SCAN+rVV10 without spin, then relaxed each glass's atoms and volume at 0 K. Springs kept the hot anions from pairing. So fast a quench leaves more disorder than a real glass has, and the composition may really crystallise or unmix.", "cell": "Number 6 of 6. One cell's values scatter about the glass's.", "atoms_in_the_cell": {"Ga": 20, "Ge": 10, "O": 66, "Si": 8}, "structure": {"method": "A learned potential's quench, last relaxed in r²SCAN+rVV10 by our DFT code.", "cubic_cell_side_angstrom": 11.008, "positions_angstrom": {"Ga": [[2.73, 7.41, 0.14], [10.38, 2.14, 0.94], [1.33, 6.03, 5.2], [7.37, 9.64, 2.83], [0.78, 3.61, 3.59], [1.87, 4.46, 1.02], [10.93, 7.78, 7.14], [10.61, 7.15, 1.1], [7.41, 4.08, 7.05], [7.71, 7.88, 5.61], [6.07, 7.09, 8.24], [3.04, 7.39, 7.82], [8.12, 5.56, 9.85], [1.93, 9.34, 5.25], [7.31, 1.32, 2.19], [10.25, 8.68, 4.32], [6.35, 6.58, 3.29], [4.43, 7.3, 5.62], [9.06, 1.94, 8.9], [1.08, 2.29, 5.75]], "Ge": [[7.79, 4.14, 1.57], [7.62, 10.71, 10.43], [10.19, 0.73, 3.56], [0.4, 6.2, 9.56], [6.25, 1.05, 7.77], [0.26, 11.01, 7.66], [4.09, 9.58, 9.98], [5.95, 3.55, 4.24], [9.4, 6.0, 3.52], [5.88, 7.71, 0.35]], "O": [[6.78, 7.84, 1.91], [9.66, 7.68, 5.87], [4.44, 1.43, 10.72], [1.33, 6.37, 0.84], [3.62, 1.18, 2.21], [7.18, 4.58, 0.05], [6.62, 1.94, 4.17], [6.32, 0.24, 6.23], [10.52, 2.26, 4.46], [10.71, 7.99, 8.98], [1.49, 0.98, 6.9], [3.45, 3.54, 0.87], [1.47, 6.75, 6.92], [10.53, 5.78, 8.05], [8.46, 0.39, 3.35], [2.82, 9.2, 0.09], [8.33, 8.93, 4.19], [10.83, 10.4, 4.47], [0.4, 3.31, 7.85], [0.68, 9.5, 6.81], [5.9, 2.38, 1.61], [3.22, 6.07, 4.84], [5.95, 10.51, 3.58], [9.17, 4.13, 6.43], [7.21, 5.47, 8.23], [10.83, 5.3, 4.15], [4.69, 6.06, 2.78], [2.19, 4.88, 2.87], [0.99, 7.88, 4.54], [7.94, 6.28, 4.39], [3.32, 8.61, 6.27], [2.59, 10.35, 3.92], [4.38, 8.25, 8.87], [5.61, 9.43, 10.93], [2.06, 6.89, 9.42], [10.89, 8.8, 0.43], [8.45, 1.25, 10.45], [4.26, 1.09, 4.83], [9.97, 7.53, 2.76], [9.91, 6.14, 10.62], [9.08, 5.29, 1.95], [4.76, 1.92, 8.09], [1.16, 4.5, 10.09], [10.8, 0.72, 1.93], [6.17, 4.27, 5.77], [0.42, 3.49, 1.72], [4.43, 6.77, 0.31], [10.92, 2.17, 10.17], [5.92, 7.69, 4.71], [8.8, 9.51, 9.97], [1.93, 1.95, 4.05], [4.58, 6.4, 7.26], [9.76, 0.87, 7.58], [4.27, 3.7, 3.88], [7.38, 10.68, 1.2], [0.29, 10.49, 9.36], [6.82, 4.51, 3.0], [6.92, 7.14, 10.05], [9.21, 3.85, 9.05], [2.44, 2.34, 9.24], [6.52, 10.88, 9.04], [7.07, 8.19, 7.23], [7.44, 2.34, 7.83], [8.64, 2.62, 1.72], [1.42, 4.06, 5.4], [3.48, 10.86, 8.97]], "Si": [[3.63, 5.16, 3.54], [5.78, 0.58, 4.74], [3.76, 1.42, 9.26], [1.01, 3.03, 9.36], [4.33, 2.2, 1.16], [3.07, 0.85, 3.7], [10.07, 4.27, 7.72], [10.42, 9.28, 9.99]]}}, "density": {"method": "The volume that VASP's r²SCAN+rVV10 gave after the learned potential's quench.", "known_error": "It was 4% from the measured density (root mean square) in 45 oxide glasses and dense films.", "g_per_cm3": 4.23}, "thermal_conductivity": {"method": "Calculated by the harmonic theory of Allen and Feldman, in r²SCAN+rVV10 without spin, by our plane-wave PAW DFT code. That relaxed the cell's atoms again at its volume, to 0.003 eV/Å, and found its force constants by perturbation theory, at 500 eV and Γ. They were interpolated to 4×4×4 wavevectors, with the long-ranged forces of the Born charges. A mode's diffusivity sums its couplings to the others by the heat flux, and we gave that sum's delta function a Gaussian's standard deviation of 1.2 meV, which is four spacings of the lower half of the modes. The modes have Bose–Einstein statistics, and the structure is frozen at every temperature. Anharmonicity, the long free paths of sound waves, any electrons' heat and a film's interfaces are left out.", "known_error": "It usually reads low, and it failed its check on films. For about 55 bulk oxide glasses at room temperature, it gave a median 0.8 of the measured value, and 0.65 to 1.1 for eight in ten. About a quarter of those were measured as diffusivities, which we multiplied by our own heat capacities. For 19 oxide and nitride films the median was 0.8 too, but that range was 0.5 to 1.6, and it predicted the changes between one laboratory's films no better than assuming none. In–Zn and In–Ga–Zn oxides read 0.45 to 0.75, and no oxide of Hf or Zr could be checked. Other temperatures are nearly unchecked, and the cold values can be much lower still, as Si₃N₄'s was at 100 K.", "cautions": ["Some of these results are doubtful; see the notes after them."], "at_300_k_w_per_m_k": 0.744, "along_x_y_and_z_at_300_k_w_per_m_k": [0.785, 0.696, 0.75], "by_temperature_w_per_m_k": {"100 K": 0.424, "150 K": 0.558, "200 K": 0.644, "250 K": 0.702, "300 K": 0.744, "400 K": 0.796, "500 K": 0.826, "600 K": 0.845}, "notes_on_the_results": {"cautions": ["In this cell, some interpolated modes away from Γ are imaginary, and are left out."]}}, "dielectric_response": {"method": "Perturbation theory in r²SCAN+rVV10 by our DFT code, on a shifted 2×2×2 mesh, with the ions' part from the harmonic modes at Γ. One soft mode can dominate that part in a cell.", "known_error": "These weren't themselves checked against measurements. In 356 oxide cells both constants were a median 2% above those of a method in VASP, whose static constant erred by about 25% against measured oxides. That one was 1.6 to 1.8 times too high for five of nine films with much La or Zr, and only 0.4 to 0.6 of the four highest measured constants, those of Nb₂O₅, SrTa₂O₆, LaLuO₃ and a bismuth borate.", "electronic_dielectric_constant": 3.06, "static_dielectric_constant": 9.37, "mean_born_charges_e": {"Ga": 2.95, "Ge": 3.36, "O": -1.81, "Si": 3.34}}, "run_times": ["r²SCAN+rVV10 relaxation, perturbation theory with a field and Allen–Feldman sums in our DFT code (104 atoms): 544 s on 16 vCPUs (AMD EPYC)."]}